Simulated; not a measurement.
{"film": "amorphous InGaZnO₄ of low density (5.24 g/cm³)", "defect": "an oxygen vacancy", "series": "Oxygen vacancies in amorphous InGaZnO₄ of low density (5.24 g/cm³), from site to site", "method": "Plane-wave PAW DFT in our DFT code, at the one k-point (¼, ¼, ¼) and at the film's own fixed lattice. r²SCAN found the structures, with the middle of a smooth cutoff at 330 eV in the searches and then at 540 eV. HSE06, DD-PBE0 and HISS are single points at those structures, at 510 eV. DD-PBE0 has 1/ε∞ = 0.307 of exact exchange, by the film's calculated ε∞, and HISS is a double range-separated hybrid. An even number of electrons was relaxed without spin, and then tested for a lower magnetic state in r²SCAN, but in the hybrids only at saddles with a narrow gap. \"HSE06, relaxed\" is no single point, but has each structure converged again in HSE06. At each charge DFT relaxed starting structures about the site, and for a full shell that stayed there a learned potential proposed more. The lowest form at the site was taken, which needn't be the lowest in the cell. Where hops were searched, it then settled, step by step, into any lower minimum that it reaches with its electrons kept, either over less than 0.2 eV or, if that minimum is no hop away, by a way no higher than its lowest hop. Values are for the settled form unless they say otherwise. A vacancy lies at that O site of the perfect film which is left over when all O are matched to those by the least movement, so it can move while trapped electrons stay on some of the same metals. An ionised one often settles at another site, and its main level then includes that move. Annealing, which wasn't done, would let an ionised one find lower sites and the glass close up further about it, and so raise its levels. A formation energy has the Fermi level at the conduction edge, counts O from ½O₂ and H from ½H₂ at rest, and has Kumagai and Oba's correction for a charge's images. A level (q/q′) is the Fermi level at which those charges tie. Levels are counted from the same method's conduction edge in the perfect cell, with its atoms at rest, so a negative one is in the gap and a positive one in the band. That edge is at Γ, from a 2×2×2 mesh. Electrons that spread over more than a quarter of the atoms are the band's, and give no value. Atoms' shares and charges, lengths and harmonic wavenumbers are r²SCAN's. A free energy adds the ideal gas and three modes for each atom that comes or goes, and no other change in the film's vibrations or edges. To see whether the glass itself had relaxed, each full shell's form was undone, with any missing O put back in the best of up to 25 holes. A form one hop away wasn't, and may include such a gain. It's the end of one of the lowest few hops, and others may end lower. In, Ga and Zn count as bonded to O within 2.65, 2.35 and 2.5 Å, and to H within 2.45, 2.2 and 2.25. A bond to O is broken or made if it passes that by 0.15 Å on both sides. Coordinates are in Å from the O, the vacant site, the H or the middle of two H.", "film's_making": "The film is modelled by 8 cubic, periodic and stoichiometric cells of 168 atoms, with no surface and no hydrogen of their own. A learned potential cooled each from a melt, at 10 K/ps from 1,900 to 700 K, in a swollen box that it then released, which left it less dense, with wider voids. r²SCAN relaxed the cells to zero pressure, though a cube keeps a shear stress of about 1 GPa, and aged them: it put a vacancy (neutral, and +2) or a proton at each O, or a hydride beside each metal atom, relaxed, undid that and relaxed again, and kept any form that was over 0.04 eV lower with no O–O or metal–metal bond. A wider search can still find lower ones. A sputtered or ALD film isn't made so, and its structure may differ.", "known_errors": "At 34 sites r²SCAN's search was repeated with twice the effort and another seed. Of their 60 forms, 49 kept their energy within 0.05 eV. Seven came out lower, by up to 0.4 eV (about 30% of r²SCAN's gap), and four higher, by up to 0.75. Forms in five compositions were relaxed again in cells eight times as large, in r²SCAN at the lower cutoff and with no new search. Some bare vacancies then gave their electrons to the band, and fell by 0.4 to 1.5 eV (30% of r²SCAN's gap or more), so the small cell can hold forms that a film wouldn't. They were all three neutral ones whose filled level lay within 0.3 eV of the conduction edge, three of 13 from there to 0.7, and seven of nine at +1 within 0.6, but none of 13 deeper forms. With electrons kept at the defect, 39 levels moved by 0.05 eV (root mean square; 4% of that gap), and 81 formation energies by 0.06, but 20 others, in which more than five atoms move over 0.5 Å, by 0.18 (15%). At the same structures, 16 r²SCAN levels differed in VASP by 0.04 eV, and 40 formation energies by 0.07 (root mean squares; 3 and 5% of the gap). From each method's conduction edge, 29 levels lay on average 0.57 eV higher in r²SCAN than in the RPA with G₀W₀'s edge, and 0.40 higher in HSE06 (19 and 14% of G₀W₀'s gap). DD-PBE0's and HISS's differed from the RPA's by 2 and 5% of it (root mean squares), though their gaps are 17% wider. Where the ionised vacancy barely stays at its site, how far it settles depends on the search. ", "lab_check": "We found no measured thermodynamic level or formation energy of this defect in an amorphous film, so those and their trends with composition are unchecked. In crystalline ZnO, each method makes the vacancy deep, with no stable +1 charge, as is observed. Its filled level's depth there was 32% (1.0 eV) less than its absorption peak's energy in HSE06, which misses our bar of 0.8 eV, and 9 to 11% less in DD-PBE0 and HISS. With no bar set, 53 neutral vacancies' filled levels in amorphous InGaZnO₄ were compared with the mean optical depths of states in two sorts of transistor, which were put down to vacancies only by comparison with DFT. On average HSE06's were 17 and 31% too shallow, DD-PBE0's 36 and 13% too deep, and HISS's within 15%. HSE06's gap of amorphous InGaZnO₄ is 21% under measured ones, and DD-PBE0's and HISS's are 8 to 9% over.", "cell": {"atoms": "In24 Ga24 Zn24 O96", "side_Å": 13.43, "film's_density_g/cm³": 5.24}, "site": "cell 1, site 110 (InGaZn), an O that was chosen at random, apart from its cell's others", "that_O_in_the_perfect_film": {"its_metals_(and_how_many_O_each_has)": "Ga at 1.82 Å (4 O), Zn at 1.90 Å (4 O), In at 2.11 Å (4 O)", "Bader_charge_e": -1.32, "electron's_potential_energy_over_the_mean_at_O_eV": 0.11, "atoms_within_3.5_Å_xyz": "O 0.00 0.00 0.00; Ga 1.12 -0.87 1.14; Zn -1.06 -0.95 -1.27; In 0.03 1.96 0.77; O 2.47 0.43 1.42; O -1.54 2.54 -0.39; O 0.13 1.27 2.71; O 0.26 -1.65 2.53; O -2.94 -0.68 -0.51; Zn -2.84 1.24 0.18; O 0.07 -2.55 -1.80; O 2.11 -2.28 0.44; O -2.64 0.69 2.02; O 1.55 3.09 0.03; O -1.53 -0.59 -3.09"}, "cell's_gap_eV": {"r²SCAN": 1.5, "HSE06": 2.66, "DD-PBE0": 3.92, "HISS": 3.55, "HSE06, relaxed": 2.73}, "calculated_static_permittivity_in_the_correction": 10.0, "charges": [{"charge": "+2", "starting_structures": "28, of which 4 went to another place or bonding", "film's_change": {"furthest_move": "O by 1.28 Å", "move_over_0.5_Å": "4 O, 1 Ga, 1 In and 1 Zn", "bonds_broken": "2 In–O and 1 Zn–O", "bonds_made": "1 In–O, 2 Ga–O and 1 Zn–O"}, "atoms_within_3.5_Å_xyz": "O 1.80 0.62 0.67; Zn -1.27 -1.24 -1.31; In 0.25 2.04 0.79; O -1.26 1.98 -0.59; Ga 1.94 -0.81 1.91; O -2.84 -0.76 -0.41; O 0.14 -2.41 -1.75; O 0.42 -1.48 2.62; Zn -2.80 1.20 0.26; O 0.07 1.41 2.76; O 2.28 -2.11 0.49; O -2.67 0.67 2.07", "formation_energy_eV": {"r²SCAN": 4.17, "HSE06": 4.46, "DD-PBE0": 5.59, "HISS": 5.48, "HSE06, relaxed": 4.52}, "of_which_the_images'_correction_in_r²SCAN_eV": 0.47, "a_lower_form_one_hop_away": {"hop": "the vacancy moves", "barrier_in_r²SCAN_eV": 0.28, "formation_energy_eV": {"r²SCAN": 3.25, "HSE06": 3.47, "DD-PBE0": 4.57, "HISS": 4.45, "HSE06, relaxed": 3.54}}}, {"charge": "+1", "starting_structures": "3, of which 1 gave electrons to the conduction band", "trapped_electrons": {"of_the_highest_filled_level": "Ga with 3 O has 25% (and gains 0.45 e), Zn with 3 O has 17% (and gains 0.23 e)", "closest_of_those_metals": "Ga–Zn at 2.81 Å, against 3.25 in the perfect film"}, "film's_change": {"furthest_move": "O by 1.10 Å", "move_over_0.5_Å": "3 O", "bonds_broken": "2 In–O", "bonds_made": "1 In–O and 1 Zn–O"}, "trapped_electrons'_Kohn–Sham_level_eV": {"r²SCAN": -1.08, "HSE06": -1.77, "DD-PBE0": -2.9, "HISS": -2.4, "HSE06, relaxed": -1.72}, "formation_energy_eV": {"r²SCAN": 4.2, "HSE06": 4.34, "DD-PBE0": 4.97, "HISS": 5.09, "HSE06, relaxed": 4.36}, "of_which_the_images'_correction_in_r²SCAN_eV": 0.13}, {"charge": "0", "starting_structures": "34, of which 7 gave electrons to the conduction band", "trapped_electrons": {"of_the_highest_filled_level": "Ga with 3 O has 22% (and gains 0.73 e), Zn with 3 O has 19% (and gains 0.40 e)", "closest_of_those_metals": "Ga–Zn at 2.49 Å, against 3.25 in the perfect film"}, "film's_change": {"furthest_move": "O by 0.85 Å", "move_over_0.5_Å": "2 O and 1 Ga", "bonds_broken": "2 In–O", "bonds_made": "1 In–O and 1 Zn–O"}, "atoms_within_3.5_Å_xyz": "Ga 0.75 -0.92 0.68; Zn -0.92 -0.96 -1.15; In 0.23 2.02 0.79; O 1.91 0.67 0.81; O -1.30 2.13 -0.58; O 0.34 -1.45 2.41; Zn -2.75 1.14 0.17; O 2.06 -2.25 0.35; O -2.93 -0.77 -0.52; O 0.05 1.44 2.77; O 0.10 -2.64 -1.87; O -1.44 -0.59 -3.01; O -2.67 0.66 2.02", "trapped_electrons'_Kohn–Sham_level_eV": {"r²SCAN": -0.82, "HSE06": -1.46, "DD-PBE0": -2.54, "HISS": -1.97, "HSE06, relaxed": -1.52}, "formation_energy_eV": {"r²SCAN": 3.66, "HSE06": 3.5, "DD-PBE0": 3.63, "HISS": 3.95, "HSE06, relaxed": 3.5}, "a_lower_form_one_hop_away": {"hop": "the vacancy moves", "barrier_in_r²SCAN_eV": 1.16, "formation_energy_eV": {"r²SCAN": 3.08, "HSE06": 2.86, "DD-PBE0": 2.98, "HISS": 3.27, "HSE06, relaxed": 2.85}}}], "level_(+2/0)_from_the_conduction_edge_eV": {"r²SCAN": -0.26, "HSE06": -0.48, "DD-PBE0": -0.98, "HISS": -0.76, "HSE06, relaxed": -0.51}, "that_level_with_the_lower_forms_one_hop_away_eV": {"r²SCAN": -0.09, "HSE06": -0.31, "DD-PBE0": -0.8, "HISS": -0.59, "HSE06, relaxed": -0.35}, "stable_charge_at_the_conduction_edge,_before_any_hop": {"r²SCAN": "0", "HSE06": "0", "DD-PBE0": "0", "HISS": "0", "HSE06, relaxed": "0"}, "those_methods_agree_on_it": true, "levels_with_every_charge_at_the_chosen_site_eV": {"(+2/+1)": {"r²SCAN": 0.03, "HSE06": -0.12, "DD-PBE0": -0.62, "HISS": -0.39, "HSE06, relaxed": -0.17}, "(+1/0)": {"r²SCAN": -0.54, "HSE06": -0.83, "DD-PBE0": -1.34, "HISS": -1.14, "HSE06, relaxed": -0.85}}, "correlation_energy_U_there,_the_second_electron's_level_less_the_first's_eV": {"r²SCAN": -0.57, "HSE06": -0.71, "DD-PBE0": -0.72, "HISS": -0.75, "HSE06, relaxed": -0.69}, "notes": ["At charge +2, the film doesn't go back once the defect is undone, but in r²SCAN stays 0.07 eV over where it began.", "At charge +1, the program warns of unconfirmed_state in HSE06, DD-PBE0, HISS and relaxed HSE06."], "note_on_the_runs": "A run of rough relaxations has up to four, with the time of all and the steps of the longest.", "run_times": ["rough r²SCAN relaxations of a search, in our DFT code, 33 runs (167 to 168 atoms): 51 to 884 s each on 8 vCPUs (AMD EPYC, Intel Xeon).", "relaxations with a learned potential, and not DFT, 2 runs (167 atoms): 6 to 8 s each on one shared H100.", "r²SCAN relaxation and single point, in our DFT code, 4 runs (167 to 168 atoms): 272 to 912 s each on 8 vCPUs (AMD EPYC).", "single points in HSE06, DD-PBE0, HISS, with the search for lower states, in our DFT code, 4 runs (167 to 168 atoms): 42 to 190 s each on one H200.", "HSE06 relaxation and single point, in our DFT code, 3 runs (167 atoms): 23 to 68 s each on one H200.", "rough r²SCAN relaxations of a search, in our DFT code (167 atoms): 213 s on 4 vCPUs (AMD EPYC).", "the molecule O₂ in each method, in our DFT code (2 atoms): 46 s on one H200.", "r²SCAN force constants by finite differences, in our DFT code (168 atoms): 244 s on 8 vCPUs (AMD EPYC).", "r²SCAN relaxation and single point, in our DFT code (168 atoms): 16 s on one H200.", "HSE06 relaxation and single point, in our DFT code (168 atoms): 22 s on one H100.", "single points in r²SCAN, HSE06, DD-PBE0, HISS, with the search for lower states, in our DFT code (168 atoms): 133 s on one H200.", "single points in HSE06, with the search for lower states, in our DFT code (168 atoms): 43 s on one H200."]}